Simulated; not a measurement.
{"formula": "In2ZrSe3", "space_group": "P2_1/m", "property": "effective masses", "method": {"name": "r²SCAN+rVV10 without spin–orbit coupling or phonons, as the bare bands' conductivity masses, averaged over each edge's carriers at 300 K", "program": "The DFT code and BoltzTraP2 26.3.1", "known_error": "In our tests against HSE06 with spin–orbit coupling, r²SCAN's mean masses were 8% off for the electrons of 12 semiconductors and 13% off for the holes of nine, which were mostly too light."}, "notes": ["The layers lie in the bc plane.", "A carrier's mass is the harmonic mean over directions.", "The distance to the next band is the least at one k-point, among the states within 0.1 eV of the edge.", "Spin–orbit coupling on its heavy atoms can change the masses markedly.", "Coordinates of k are in the reciprocal axes of the conventional cell."], "caution": "Some of these results are doubtful; see the notes after them.", "structure": {"cell": {"a": 9.167, "b": 3.855, "c": 9.342, "beta": 99.78}, "sites": [["In", "2e", -0.0014, 0.25, 0.1819], ["In", "2e", 0.7485, 0.25, 0.5551], ["Zr", "2e", 0.4033, 0.25, 0.8272], ["Se", "2e", 0.1455, 0.25, 0.6555], ["Se", "2e", 0.4944, 0.25, 0.3283], ["Se", "2e", 0.6834, 0.25, -0.0011]], "relaxed_in": "r²SCAN+rVV10", "starting_structure": "a calculated one, made by putting other elements into a structure from the Materials Project or the Crystallography Open Database and relaxing it with the learned potential PET-OMat"}, "values": {"electron_mass_mₑ": 0.79, "electron_masses_by_direction_mₑ": {"along b": 0.31, "at 7° from [10−1]": 2.6, "at 6° from [101]": 7.1}, "electron_mass_within_layers_mₑ": 0.57, "electron_density_of_states_mass_mₑ": 2.5, "effective_density_of_conduction_states_at_300_K_per_cm3": 1e+20, "conduction_bottom_at": "near k = (0.43, 0, 0.33)", "distance_to_the_next_conduction_band_eV": 0.0, "hole_mass_mₑ": 0.37, "hole_masses_by_direction_mₑ": {"along c": 0.18, "along b": 0.84, "normal to the bc plane": 0.89}, "hole_mass_within_layers_mₑ": 0.29, "hole_density_of_states_mass_mₑ": 0.85, "effective_density_of_valence_states_at_300_K_per_cm3": 2e+19, "valence_top_at": "near k = (0.29, 0, −0.55)", "distance_to_the_next_valence_band_eV": 0.64}, "ground_state": {"method": "r²SCAN+rVV10", "program": "dft", "energy_above_hull_meV_per_atom": 39, "magnetic_order": "none"}, "notes_on_the_results": {"notes": ["HSE06 puts the conduction bottom near k = (0.45, 0.47, −0.45), so the electrons' masses may differ from these.", "The remaining notes are on the crystal's structure and ground state.", "The crystal's relaxation moved far from the starting structure.", "In r²SCAN+rVV10, a gap as narrow as this crystal's is often half the real one, or less."]}, "run_times": {"this_property": ["r²SCAN+rVV10 single point with band energies, 6 runs (12 atoms, 72 k-points): from 10 s (bands at 56 k-points) to 24 s (bands at 320 k-points) on 16 vCPUs (AMD EPYC), summing to 1.8 min.", "r²SCAN+rVV10 single point with band energies (12 atoms, 72 k-points, bands at 2 k-points): 17 s on 4 vCPUs (AMD EPYC).", "BoltzTraP2, band interpolation and Boltzmann transport (12 atoms, 3 bands, 803 irreducible k-points): 29 s on 4 vCPUs (AMD EPYC).", "Together these used 32 vCPU-minutes."]}}